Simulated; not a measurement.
{"formula": "Ba4ZnPu3O12", "space_group": "P-1", "property": "effective masses", "method": {"name": "r²SCAN without spin–orbit coupling or phonons, as the bare bands' conductivity masses, averaged over each edge's carriers at 300 K", "program": "The DFT code and BoltzTraP2 26.3.1"}, "notes": ["A carrier's mass is the harmonic mean over directions.", "The distance to the next band is the least at one k-point, among the states within 0.1 eV of the edge.", "The moments are held in their order, which a real crystal may have lost at 300 K. Another order, even of nearly the same energy, can halve or double a heavy mass.", "Values are capped at 50 mₑ. A heavier mass is only rough, and the interpolation's noise can make it far too light.", "The calculated cell is nearly 4 copies of a smaller one. That folds the bands, so the next band can be the same one, brought from another wavevector.", "In reality an actinide's 5f bands are much changed by spin–orbit coupling and by correlation, which are left out, so the figures for any edge that is made of them are only a rough guide.", "The remaining notes are on the crystal's structure and ground state.", "The crystal's structure is within 0.1 Å of space group C2/m.", "A partly filled 5f shell has several states in r²SCAN, and a calculation can end in one that is up to 0.1 eV per atom above the lowest, with another gap and another ranking of the magnetic orders. An order of the 5f electrons can distort a crystal far more here than it really does: in our tests it strained a cubic one by 3.5%.", "r²SCAN puts the filled 5f levels of plutonium too high and the empty ones too low, so the real gap may be much wider than r²SCAN's, as it was by 1.5 to 2 eV in our tests of three dioxides.", "With spin–orbit coupling a gap in r²SCAN is usually too narrow, so it needn't be nearer the real one than the gap without.", "r²SCAN can choose the wrong magnetic order, or give one to a crystal that really has none."], "caution": "Some of these results are doubtful; see the notes after them.", "structure": {"cell": {"a": 7.439, "b": 7.447, "c": 7.448, "alpha": 109.47, "beta": 108.14, "gamma": 110.6}, "sites": [["Ba", "1a", 0, 0, 0], ["Ba", "1e", 0.5, 0.5, 0], ["Ba", "1f", 0.5, 0, 0.5], ["Ba", "1g", 0, 0.5, 0.5], ["Zn", "1b", 0, 0, 0.5], ["Pu", "1c", 0, 0.5, 0], ["Pu", "1d", 0.5, 0, 0], ["Pu", "1h", 0.5, 0.5, 0.5], ["O", "2i", 0.0352, 0.2999, 0.7635], ["O", "2i", 0.2438, 0.2131, 0.4727], ["O", "2i", 0.2449, 0.4953, 0.2448], ["O", "2i", 0.2531, 0.7961, 0.0493], ["O", "2i", 0.2616, 0.999, 0.7649], ["O", "2i", 0.459, 0.7131, 0.7536]], "relaxed_in": "r²SCAN", "starting_structure": "a calculated one from the Alexandria database"}, "values": {"electron_mass_mₑ": "over 50", "electron_masses_by_direction_mₑ": {"at 12° from [101]": "over 50", "at 12° from [011]": "over 50", "along [110]": "over 50"}, "electron_density_of_states_mass_mₑ": 25, "effective_density_of_conduction_states_at_300_K_per_cm3": 3.1e+21, "distance_to_the_next_conduction_band_of_its_spin_eV": 0.0, "hole_mass_mₑ": "over 50", "hole_masses_by_direction_mₑ": {"at 14° from [1−10]": "over 50", "across that direction": "over 50"}, "hole_density_of_states_mass_mₑ": 21, "effective_density_of_valence_states_at_300_K_per_cm3": 2.4e+21, "distance_to_the_next_valence_band_of_its_spin_eV": 0.0}, "ground_state": {"method": "r²SCAN", "program": "dft", "energy_above_hull_meV_per_atom": 19, "magnetic_order": "antiferromagnetic", "kind_of_order_is_decided_in_this_method": false}, "notes_on_the_results": {"notes": ["Electrons: 85 mₑ at 12° from [101], 160 at 12° from [011] and 5500 along [110], with a harmonic mean of 170. Their density-of-states mass, with all bands and valleys, is 24.8 mₑ. At the edge's own wavevector, the next band of its spin lies 0.05 eV higher. Among the states within 0.1 eV of the edge, that vertical distance falls to zero.", "Holes: 59 mₑ at 14° from [1−10] and 190 across that direction, with a harmonic mean of 110. Their density-of-states mass, with all bands and valleys, is 21.1 mₑ. At the edge's own wavevector, the next band of its spin lies 0.03 eV lower. Among the states within 0.1 eV of the edge, that vertical distance falls to zero.", "The gap of these bands, 0.82 eV, is well under HSE06's, 2.55, so their edges may be other states than the real ones, or have other shapes.", "The remaining notes are on the crystal's structure and ground state.", "The crystal's relaxation began in space group Im-3m with 20 atoms in the primitive cell, and didn't keep that symmetry.", "The ground state's moments on plutonium are the spins alone, without the orbital moments that spin–orbit coupling brings. The real moments on plutonium, and their order, may be quite different, or they may vanish.", "The magnetic order is undecided, since the states that were compared may fill their orbitals differently.", "Against the structure on which the magnetic orders were first compared, the lowest one's relaxation strains the crystal by up to 1.6% and shifts atoms by up to 0.27 Å.", "The ground state's band edges weren't searched for again with spin–orbit coupling, so its gap with that may be too wide."], "on_the_method": {"known_error": "We have no test on magnets or on bands as narrow as its electrons' and holes', whose masses depend strongly on the functional, and whose real carriers often hop as small polarons."}}, "run_times": {"this_property": ["r²SCAN single point with band energies, 7 runs (40 atoms, 54 k-points, spin-polarised): from 10 min (bands at 1 k-point) to 18 min (bands at 160 k-points) on 32 vCPUs (Intel Xeon), summing to 98 min.", "BoltzTraP2, band interpolation and Boltzmann transport (40 atoms, 22 bands, 46 irreducible k-points): 4 s on 4 vCPUs (AMD EPYC).", "Together these used 52 vCPU-hours."]}}